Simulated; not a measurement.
{"formula": "AgInTe2", "space_group": "I-42d", "property": "point defect", "of": {"defect": "Te vacancy"}, "method": {"name": "DD-RSH-CAM supercell at one k-point, with the atoms held where r²SCAN+rVV10 left them after a search in PBEsol, and corrected for its size", "program": "VASP 6.6.1, with our DFT code for the band gap and the permittivities, and pydefect 0.10.1 for the correction", "known_error": "Seven anion vacancies' levels were 0.2 eV from measured ones on average."}, "notes": ["Charges from +2 to −2 were calculated, in a supercell of 48 atoms whose images lie 12.1 Å apart. There, at one mean-value k-point, away from Γ, VASP relaxed 13 defect structures with PBEsol, and then, with r²SCAN+rVV10, the best at each charge that the defect held. A relaxation stops, often at its first step in the second functional, once it is predicted to gain under 4 meV more in the first or 8 meV in the second, and that gain is counted. One that runs out of steps may have up to 50 meV left. The size correction (after Kumagai and Oba) uses a static permittivity of 11.9 to 12.6 by axis.", "VASP then ran DD-RSH-CAM on six of the defect's structures and on the perfect cell, with the atoms held. Those are the states that were stable in r²SCAN or might become so, and the hybrid hasn't tested any other charge. The valence-band top is the perfect cell's highest level, moved by r²SCAN's step from its k-point to the true top, and the gap of 1.3 eV is DD-RSH-CAM's by our DFT code. These values leave out spin–orbit coupling, which narrows the ground state's gap by 0.19 eV. DD-RSH-CAM's share of exact exchange falls from 100% at short range to 10% at long range, which is the inverse of the crystal's electronic permittivity, and is half way between at 0.4 Å.", "Only the nearest neighbours are listed, so longer bonds may be left out.", "The remaining notes are on the crystal's structure and ground state.", "r²SCAN+rVV10 puts Cu's and Ag's filled d levels too high, so such a compound's gap is typically 0.6 to 1.1 eV too narrow, and can close.", "With spin–orbit coupling a gap in r²SCAN+rVV10 is usually too narrow, so it needn't be nearer the real one than the gap without."], "caution": "Some of these results are doubtful; see the notes after them.", "structure": {"cell": {"a": 6.476, "c": 12.758}, "sites": [["Ag", "4a", 0, 0, 0], ["In", "4b", 0, 0, 0.5], ["Te", "8d", 0.2457, 0.25, 0.125]], "relaxed_in": "r²SCAN+rVV10", "starting_structure": "a measured one from the Crystallography Open Database"}, "values": {"host_band_gap_eV": 1.26, "stable_charges": null, "transition_levels": [{"charges": "+2/0", "above_valence_band_eV": 0.21, "below_conduction_band_eV": 1.05}, {"charges": "0/-2", "above_valence_band_eV": null, "below_conduction_band_eV": null}]}, "ground_state": {"method": "r²SCAN+rVV10", "program": "our DFT code", "energy_above_hull_meV_per_atom": 0, "magnetic_order": "none"}, "notes_on_the_results": {"notes": ["The study in r²SCAN has these doubts. At a charge of −1 the search missed a lower structure, that of the next charge, so its energy and levels aren't settled. That charge may be the lowest in mid-gap, so the energy there isn't settled. The hybrid ran only on its structures, so a level beside a charge of −1 isn't settled here either.", "As the Fermi level rises through the gap, the defect's charge seems to go from +2 to 0, then −2. (+2/0) lies 0.21 eV above the valence-band top and 1.05 eV below the conduction-band bottom. It takes more than one electron at once (negative U), and there the charge +1 lies 0.72 eV higher. (0/−2) isn't settled, and came out 1.15 eV above the valence-band top and 0.11 eV below the conduction-band bottom. It takes more than one electron at once (negative U), and there the charge −1 lies 0.17 eV higher.", "Counting from the valence-band top, the study from r²SCAN+rVV10's energies, in HSE06's gap of 1.0 eV, has (+2/0) at 0.01 eV; (0/−2) at 0.88 eV. That puts (+2/0) 0.98 eV and (0/−2) 0.11 eV below HSE06's conduction-band bottom. Not all of that study's levels are settled.", "At a charge of +2, its 2 nearest Ag (at first 2.77 Å away) move about 0.65 Å outwards, and its 2 nearest In (at first 2.81 Å away) move about 0.8 Å outwards. At a charge of 0, its 2 nearest Ag (at first 2.77 Å away) move about 0.65 Å outwards, and its 2 nearest In (at first 2.81 Å away) move about 0.6 Å inwards. At a charge of −2, one Ag atom nearby moves 1.2 Å towards the site, and then has 2 In at 2.80 to 3.21 Å, 1 Ag at 2.89 Å and 3 Te at 3.03 to 3.19 Å, while one other Ag atom moves 1.0 Å towards the site.", "That near the valence-band top, and at so high a charge, (+2/0) may not lie in the gap at all, given the error of the correction for the cell's size. That near the conduction-band bottom, and at so high a charge, (0/−2) may not lie in the gap at all, given the error of the correction for the cell's size."]}, "run_times": {"this_property": ["Our DFT code, r²SCAN DFPT permittivity and Born charges with their ground state (8 atoms, 147 k-points, 147-point k-mesh for the density and further k-points of its own for the field's response): 97 s on 4 vCPUs (AMD EPYC 9R45).", "Our DFT code, RPA@r²SCAN dielectric matrix at one q-point with its ground state (8 atoms, 4 k-points, 1,116 empty bands, 150 eV screening cutoff): 30 s on 16 vCPUs (AMD EPYC).", "Our DFT code, DD-RSH-CAM single point (8 atoms, 75 k-points): 57 s on 16 vCPUs (AMD EPYC).", "Our DFT code, r²SCAN single point, 2 runs (8 atoms): 7 s (32 k-points) and 9 s (147 k-points) on 4 vCPUs (Intel Xeon 6975P-C).", "Our DFT code, r²SCAN single point with band energies, 3 runs (8 atoms): from 8 s (5×5×5 k-mesh, bands at 3 k-points) to 17 s (5×5×5 k-mesh, bands at 61 k-points) on 4 vCPUs, summing to 37 s.", "Our DFT code, HSE06 single point, 2 runs (8 atoms, 75 k-points): 43 to 45 s each on 16 vCPUs (AMD EPYC).", "Our DFT code, r²SCAN DFPT Γ-point phonons, permittivity and Born charges with their ground state (8 atoms, 147 k-points, 147-point k-mesh for the density and further k-points of its own for the field's response): 68 s on 16 vCPUs (AMD EPYC).", "pydefect, finite-size charge corrections, 22 runs: 2 to 3 s each on 4 vCPUs (AMD EPYC), summing to 56 s.", "Its runs, timed or not, include those on the perfect crystal, and the semilocal search for the defect's structures."]}}